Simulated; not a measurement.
{"formula": "Sm2CoScO6", "space_group": "P2_1/c", "property": "point defect", "of": {"defect": "Sc on Co's site"}, "method": {"name": "r²SCAN supercell at one k-point, searched from several starting structures in PBEsol, corrected for its size, and set against HSE06's band edges", "program": "VASP 6.6.1, with our DFT code for the band edges and the permittivity, and pydefect 0.10.1 for the correction"}, "notes": ["Charges from +2 to −2 were calculated, in a supercell of 80 atoms whose images lie 10.8 Å apart. There, at one mean-value k-point, away from Γ, VASP relaxed 15 defect structures with PBEsol, and then, with r²SCAN, the best at each charge that the defect held. A relaxation stops, often at its first step in the second functional, once it is predicted to gain under 4 meV more in the first or 8 meV in the second, and that gain is counted. One that runs out of steps may have up to 50 meV left. The size correction (after Kumagai and Oba) uses a static permittivity of 17.7 to 19.8 by axis.", "Aligned by the mean electrostatic potential, HSE06's valence-band top lies 1.56 eV below r²SCAN's, and its conduction-band bottom 0.74 eV above r²SCAN's, whose gap is 2.01 eV with the supercell's settings. The 4f electrons of Sm are held in the core, so any band edge, level or trapping that they would bring is left out. Unless it is said below, a deep level stays put while those edges move, so its depth changes by that edge's shift.", "Where Sc has a partly filled d or f shell, its levels are less sure, since r²SCAN misplaces such a shell.", "O₂ is taken as no richer than at 1000 K and 1 bar, and all else is at 0 K.", "The remaining notes are on the crystal's structure and ground state.", "Sm is calculated as trivalent, with its 4f electrons held in the core, so their moment and levels are left out. Its PAW file is pslibrary's, regenerated with an added f projector that was set by agreement with VASP.", "Sm's empty 4f level may really lie below the conduction band, and narrow the gap.", "The gap in r²SCAN is usually too narrow, unless a real 4f level lies inside it."], "caution": "Some of these results are doubtful; see the notes after them.", "values": {"host_band_gap_eV": 4.3, "stable_charges": [0], "transition_levels": [], "formation_energy_with_fermi_level_at_valence_band_top_eV": {"0": 0.42}, "formation_energy_with_fermi_level_in_mid_gap_eV": 0.42}, "structure": {"cell": {"a": 5.378, "b": 5.567, "c": 9.348, "beta": 124.58}, "sites": [["Sm", "4e", 0.2346, 0.0569, 0.7495], ["Co", "2a", 0, 0, 0], ["Sc", "2d", 0.5, 0, 0.5], ["O", "4e", 0.143, 0.2135, 0.4504], ["O", "4e", 0.2396, 0.6965, 0.4523], ["O", "4e", 0.3322, 0.0264, 0.2398]], "relaxed_in": "r²SCAN", "starting_structure": "a calculated one from the Alexandria database"}, "ground_state": {"method": "r²SCAN", "program": "our DFT code", "energy_above_hull_meV_per_atom": 9, "magnetic_order_without_4f_moments": "none"}, "notes_on_the_results": {"notes": ["At a charge of 0, it has 6 O at 2.05 Å, where Co had 6 O at 1.93 Å. At a charge of +1 the defect has the localised hole. 77% of its orbital is on one Co. The Co's 6 bonds to O, of 1.92 Å, shorten by between 0.02 and 0.06 Å.", "These energies put the crystal 9 meV per atom above its competing phases of other formulas, which is within the functional's error, so it is taken as level with them, which narrows the chemical potentials' range or fixes them.", "The following capture's numbers are only for information, and aren't settled, since the energy of one of its two charges isn't. At a charge of +1 the defect can capture an electron from the conduction-band bottom, which frees 3.82 eV. The atoms then move, by 1.5 amu^½ Å in mass-weighted distance, and give 0.62 eV to phonons, so the emission peaks at 3.20 eV. Of that relaxation, 0.26 eV is the correction for the cell's size, mostly for the ions' polarisation beyond it. The motion and its forces are only those within the cell. By the forces that set off that motion, the phonons' mean energy is 79 meV, and so the Huang–Rhys factor is 7.8. That makes the band 0.52 eV wide at half its height in the cold, and 0.54 eV at 300 K. The two states' parabolas cross 4.1 eV up, which is the classical barrier to capture without light. Any error in HSE06's gap passes into these energies.", "A hole traps itself beside it by 0.49 eV, and in the perfect crystal by 0.42 eV, so the defect hardly binds it, and the energy and levels at a charge of +1 aren't counted.", "These numbers aren't settled, and are only for information. With the Fermi level at the valence-band top, the formation energy came out at −0.07 eV at a charge of +1. A localised carrier's energy is from an orbital of the distorted cell without it, and moves with its band edge from r²SCAN to HSE06. Counted from the valence-band top, the runs put the level (+1/0) at 0.49 eV.", "An electron that might trap itself beside it wasn't sought. Only the nearest neighbours are listed, so longer bonds may be left out. The host's Co may turn high-spin beside a defect, which wasn't sought, so lower states may have been missed. HSE06 may make the gap of a non-magnetic compound of Co far too wide, as it does pyrite's by over 1 eV, so levels may lie nearer one edge or both than is given. The edges' error also passes into the formation energies of charged states, and of those with a shallow or localised carrier."], "on_the_method": {"known_error": "This sort of defect wasn't checked systematically, but donors' levels deeper than 0.1 eV were 0.4 eV from measured ones on average, and anion vacancies' 0.6 eV; formation energies were 0.5 eV off for Schottky and Frenkel pairs, nearly all in halides, and a like calculation of neutral oxygen vacancies was 0.8 eV off."}}, "run_times": {"this_property": ["Our DFT code, r²SCAN single point (20 atoms, 36 k-points): 12 s on 4 vCPUs (Intel Xeon).", "Our DFT code, HSE06 single point with band energies (20 atoms, 54 k-points, bands at 3 k-points): 1.9 min on 16 vCPUs (AMD EPYC).", "Our DFT code, r²SCAN single point with band energies (20 atoms, 90 k-points, bands at 4 k-points): 24 s on 4 vCPUs (Intel Xeon).", "Our DFT code, r²SCAN DFPT Γ-point phonons, permittivity and Born charges with their ground state (20 atoms, 72 k-points, 288-point k-mesh for the field's response in a reduced basis): 17 min on 16 vCPUs (Intel Xeon).", "pydefect, finite-size charge corrections, 16 runs: 2 to 3 s each on 4 vCPUs (AMD EPYC), summing to 40 s.", "Its runs, timed or not, include those on the perfect crystal, and any on an element, but not those behind its hull of competing phases."]}}